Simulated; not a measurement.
{"formula": "MnAs2", "space_group": "Pnnm", "property": "a calculation that gave no result", "of": {"calculation": "magnetocrystalline anisotropy", "settings": {"functional": "r2SCAN", "self-consistent": false}}, "method": {"name": "magnetocrystalline anisotropy, for the crystal as relaxed in r²SCAN", "program": "dft"}, "notes": ["The remaining notes are on the crystal's structure and ground state.", "r²SCAN can give a metal moments that are too large, or that the real one lacks, and can choose the wrong order.", "r²SCAN's large moments on Mn made several metals' volumes over 5% too large in our tests."], "caution": "The crystal's structure or ground state is in some doubt; see the notes after the results.", "structure": {"cell": {"a": 5.108, "b": 6.181, "c": 3.516}, "sites": [["Mn", "2a", 0, 0, 0], ["As", "4g", 0.1834, 0.3756, 0]], "relaxed_in": "r²SCAN", "starting_structure": "a calculated one from the Open Quantum Materials Database"}, "ground_state": {"method": "r²SCAN", "program": "dft", "energy_above_hull_meV_per_atom": 21, "magnetic_order": "antiferromagnetic"}, "notes_on_the_results": {"notes": ["The anisotropy is not settled, since spin–orbit coupling cants the spins or mixes the levels too strongly for second variation to hold. Second variation gives K = 0.58 MJ/m³, which isn't given as a value. Spin–orbit coupling is added to the collinear state by second variation. In r²SCAN the spin moments within atomic spheres are Mn ±3.27 and ±3.24; As ±0.16 and ±0.05 μB. The finest k-mesh has 4,860 points, with 127 empty bands and a smearing of 0.1 eV.", "The remaining notes are on the crystal's structure and ground state.", "The crystal's relaxation moved far from the starting structure.", "In its magnetic order, a distortion strains the crystal by up to 0.3%, which is averaged out in the structure that is given."]}, "run_times": {"this_calculation": ["r²SCAN single point with force-theorem magnetic anisotropy, 3 runs (12 atoms, 180 k-points, spin-polarised): from 82 s to 14 min (4,860-point k-mesh for the non-self-consistent bands) on 16 vCPUs (AMD EPYC), summing to 20 min.", "pymatgen, Ewald sums of magnetic dipoles: 1 s on 4 vCPUs (Intel Xeon).", "Together these used 5.4 vCPU-hours."]}}